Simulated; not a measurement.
{"formula": "KBeSbSe3", "space_group": "P2_1/m", "property": "effective masses", "method": {"name": "r²SCAN+rVV10 without spin–orbit coupling or phonons, as the bare bands' conductivity masses, averaged over each edge's carriers at 300 K", "program": "The DFT code and BoltzTraP2 26.3.1", "known_error": "In our tests against HSE06 with spin–orbit coupling, r²SCAN's mean masses were 8% off for the electrons of 12 semiconductors and 13% off for the holes of nine, which were mostly too light."}, "notes": ["A carrier's mass is the harmonic mean over directions.", "The distance to the next band is the least at one k-point, among the states within 0.1 eV of the edge.", "Spin–orbit coupling on its heavy atoms can change the masses markedly.", "Coordinates of k are in the reciprocal axes of the conventional cell.", "The remaining notes are on the crystal's structure and ground state.", "The gap in r²SCAN+rVV10 is typically 20 to 30% too narrow, by our tests."], "values": {"electron_mass_mₑ": 0.8, "electron_masses_by_direction_mₑ": {"at 2° from [101]": 0.45, "along b": 0.69, "along [10−1]": 16}, "electron_density_of_states_mass_mₑ": 1.8, "effective_density_of_conduction_states_at_300_K_per_cm3": 6e+19, "conduction_bottom_at": "near k = (0.29, 0, −0.25)", "distance_to_the_next_conduction_band_eV": 0.48, "hole_mass_mₑ": 1.0, "hole_masses_by_direction_mₑ": {"along b": 0.63, "at 2° from [101]": 0.74, "at 4° from [10−1]": 15}, "hole_density_of_states_mass_mₑ": 3.0, "effective_density_of_valence_states_at_300_K_per_cm3": 1.3e+20, "valence_top_at": "near k = (0.04, 0.09, 0.47)", "distance_to_the_next_valence_band_eV": 0.15}, "structure": {"cell": {"a": 9.192, "b": 3.942, "c": 9.462, "beta": 102.59}, "sites": [["K", "2e", 0.2127, 0.25, 0.1624], ["Be", "2e", 0.5926, 0.25, 0.0791], ["Sb", "2e", 0.1484, 0.25, 0.651], ["Se", "2e", 0.4985, 0.25, 0.839], ["Se", "2e", 0.8444, 0.25, 0.1364], ["Se", "2e", 0.8593, 0.25, 0.5823]], "relaxed_in": "r²SCAN+rVV10", "starting_structure": "a calculated one from the Alexandria database"}, "ground_state": {"method": "r²SCAN+rVV10", "program": "dft", "energy_above_hull_meV_per_atom": 60, "magnetic_order": "none"}, "run_times": {"this_property": ["r²SCAN+rVV10 single point with band energies, 6 runs (12 atoms, 30 k-points): from 23 s (bands at 52 k-points) to 67 s (bands at 273 k-points) on 16 vCPUs (Intel Xeon), summing to 3.5 min.", "r²SCAN+rVV10 single point with band energies (12 atoms, 30 k-points, bands at 2 k-points): 14 s on 4 vCPUs (Intel Xeon).", "BoltzTraP2, band interpolation and Boltzmann transport (12 atoms, 3 bands, 795 irreducible k-points): 22 s on 4 vCPUs (Intel Xeon).", "Together these used 59 vCPU-minutes."]}}